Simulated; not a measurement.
{"fragment": "CF4", "formula": "CF4", "face": "Mo(110)", "about": "Part of a network of reactions for the thermal atomic layer deposition of Mo on itself. The slab was cut from the crystal at rev-vdW-DF2's lattice (a = 3.149 Å), and is 6.7 Å thick, with its lowest 50% of atoms held. In rev-vdW-DF2's tests of this slab with Cl, CO and an adatom, a finer k-mesh than the energies' moved an energy of adsorption by up to 0.03 eV (1.5%), a wider cell (where the site was the same) by 0.02 eV (0.8%), and more held layers by 0.02 eV (0.9%), where the percentages are of those energies' mean size. ", "method": "Plane-wave PAW DFT. rev-vdW-DF2 made the structures and vibrations, from starts that learned potentials proposed, and r²SCAN+rVV10, optB88-vdW and RPBE are single points on those structures. optB88-vdW is close kin to rev-vdW-DF2, so their agreement shows little, and RPBE has no dispersion, so it binds large fragments too weakly. A star marks what is adsorbed. Each fragment is alone in its cell on a clean face, where a film that grows is crowded and rough. Energies are electronic, with no zero-point energy unless they say so. The slab is Mo64, with its lowest 32 atoms held, in a cell of 1.12 nm² by 25 Å, with a dipole correction. Its k-mesh is 2×2 shifted for structures and 3×3 for energies, which are extrapolated from a Gaussian smearing of 0.2 eV. Each energy had a search for lower electronic states. rev-vdW-DF2's also tested for a magnet, and the other methods have spin only where it found one. Free molecules and solids were relaxed in rev-vdW-DF2 too, in cells and meshes of their own, and each method has one cutoff for them and the slab. Atoms count as bonded within 1.22 times the sum of their covalent radii plus 0.1 Å, and hollows of different stacking aren't told apart. Wavenumbers are with the slab held still, so by the reduced mass the stretch of a bond to one of its atoms is too low, by up to about half where that atom is much the lighter.", "search": "The learned potential PET-MAD relaxed 112 starts, which were made by docking it at random sites. It then tried 96 changes to the lowest. Another learned potential relaxed 144 more starts. DFT relaxed 5 of the proposed structures.", "known_errors": ["Against 9 binding energies of H, O and small molecules on Ru, Rh and Ir, derived from measurements, the mean absolute error was 0.33 eV (29% of the mean size) in rev-vdW-DF2, 0.49 (43%) in r²SCAN+rVV10, 0.33 (29%) in optB88-vdW and 0.29 (25%) in RPBE. In rev-vdW-DF2, all of them were too strong. RPBE's error is mostly that of NH₃ and two alkanes, which it binds too weakly or not at all. In rev-vdW-DF2, 7 differences between them of over 0.2 eV (0.61 on average) were 25% off, and 100% had the right sign. So rev-vdW-DF2 missed our pass mark (0.2 eV and 25%, with differences under 50% off and 85% right in sign). Trends between faces are barely tested. No measured case had a halogen, a precursor or a large ligand, or was on Mo or a compound.", "A random 75 early fragments were searched again, about three times as hard and from another seed. In rev-vdW-DF2 that found a state over 0.1 eV lower (3% of a mean formation energy) in 6 of them, by at most 0.8 eV. The larger ones among them had had about 50 to 65 starts on PET-MAD, where later ones have 112."], "first_starts_that_became_something_else_on_PET-MAD": {"CF2* + 2 F*": 1}, "adsorption_energy_eV": {"reaction": "CF4(g) → CF4*", "rev-vdW-DF2": -0.14, "r²SCAN+rVV10": -0.2, "optB88-vdW": -0.2, "RPBE": 0.07, "range": "0.27 eV, 177% of their mean size (0.06 eV without RPBE)", "signs": "differ, but only by RPBE's"}, "formation_energy_eV": {"reaction": "4 HF(g) + CH4(g) → CF4* + 4 H2(g)", "rev-vdW-DF2": 2.37, "r²SCAN+rVV10": 2.32, "optB88-vdW": 2.26, "RPBE": 3.04, "range": "0.78 eV, 31% of their mean size (0.11 eV without RPBE)", "signs": "agree"}, "desorption": {"about": "Whole, by detailed balance with an ideal gas, assuming that every collision sticks with no barrier, on 15 sites a nm². It may react sooner. The adsorbate's atoms vibrate harmonically on a rigid slab, with imaginary modes and those under 50 cm⁻¹ raised to that, which understates the entropy of what is loosely bound.", "°C": [200, 300, 400], "rev-vdW-DF2_zero_point_change_on_adsorbing_eV": 0.02, "free_energy_of_adsorption_at_10_Pa_eV": {"rev-vdW-DF2": [0.9, 1.11, 1.31], "r²SCAN+rVV10": [0.84, 1.04, 1.24], "optB88-vdW": [0.85, 1.05, 1.25]}, "log10_rate_constant_per_s": {"rev-vdW-DF2": [13.6, 13.6, 13.6], "r²SCAN+rVV10": [12.9, 13.1, 13.2], "optB88-vdW": [12.9, 13.1, 13.2], "range": [0.7, 0.5, 0.4]}, "unbound_at_this_structure_or_too_weakly_bound_for_a_rate_in": ["RPBE"]}, "in_rev-vdW-DF2": {"bonded": "no bond to the slab", "bonds_to_the_slab_Å": "none, and the nearest contact is 3.65 Å", "own_bonds_Å": {"F1–C2": 1.34, "C2–F3": 1.34, "C2–F4": 1.34, "C2–F5": 1.33}, "bader_charge_e": -0.05, "bader_charges_e": {"F1": -0.63, "C2": 2.46, "F3": -0.63, "F4": -0.63, "F5": -0.61}, "work_function_eV": {"clean": 4.84, "with_it": 4.76}, "largest_move_of_a_slab_atom_Å": 0.0, "wavenumbers_cm-1": "7i 12 18 28 32 34 410 411 595 596 596 863 1166 1167 1189", "structure_Å": "F1 0.00 0.00 3.63; C2 1.02 -0.71 4.12; F3 0.92 -1.98 3.70; F4 2.17 -0.19 3.70; F5 0.98 -0.69 5.46"}, "run_times": ["a search for a fragment's poses with the learned potential PET-MAD (69 atoms): 383 s on 16 vCPUs (AMD EPYC).", "relaxations with a learned potential, and not DFT (69 atoms): 16 s on one shared H100.", "rev-vdW-DF2 relaxation of a slab, 6 runs (64 to 69 atoms): 29 to 343 s each on 16 vCPUs (AMD EPYC).", "rev-vdW-DF2 single point on a slab, with a search for lower electronic states, 3 runs (64 to 69 atoms): 20 to 306 s each on 16 vCPUs (AMD EPYC).", "r²SCAN+rVV10 single point on a slab, with a search for lower electronic states, 2 runs (64 to 69 atoms): 166 to 183 s each on 16 vCPUs (AMD EPYC).", "optB88-vdW single point on a slab, with a search for lower electronic states, 2 runs (64 to 69 atoms): 41 to 61 s each on 16 vCPUs (AMD EPYC).", "RPBE single point on a slab, with a search for lower electronic states, 2 runs (64 to 69 atoms): 45 to 69 s each on 16 vCPUs (AMD EPYC).", "rev-vdW-DF2 force constants of an adsorbate by finite differences in the DFT code (69 atoms): 514 s on 16 vCPUs (AMD EPYC)."]}